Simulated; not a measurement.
{"formula": "GaNbF6", "space_group": "P312", "property": "second-order optical susceptibility", "method": {"name": "r²SCAN perturbation theory to third order, for the electrons at low frequency with the ions held", "program": "The DFT code, with our own scripts for the figures over directions", "known_error": "In our tests on 17 crystals with gaps over 1.5 eV in r²SCAN, a main entry was typically 15% from the one measured with infrared light and at worst 3 times it, in NaNO₂, and small entries were far rougher."}, "notes": ["The response has local fields but no excitons, and keeps r²SCAN's own gap, which is about 3.6 eV on its k-mesh, though a mesh can miss the band edges.", "d is half of χ⁽²⁾, in Voigt's notation with x along a and z along c. Symmetry, and Kleinman's at low frequency, gives the entries that aren't listed, and all change sign in the inverted crystal.", "A powder's d is Kurtz and Perry's root mean square over orientations, which ignores phase matching. The largest d is a size, without its sign.", "Miller's ratio is the powder's d over the cube of the mean linear susceptibility.", "A direction in square brackets is a lattice vector's.", "The remaining notes are on the crystal's structure and ground state.", "The gap of a halide in r²SCAN is typically 25 to 35% too narrow, by our tests."], "caution": "Some of these results are doubtful; see the notes after them.", "values": {"powder_d_pm_per_V": 1.37, "largest_d_with_pump_and_harmonic_polarised_alike_pm_per_V": 1.98, "light_polarised_for_that_d": "along [1 −1 0]", "d_pm_per_V": {"d22": -1.98}, "refractive_indices_for_light_polarised": {"across c": 1.57, "along c": 1.638}, "miller_ratio_pm_per_V": 0.376}, "structure": {"cell": {"a": 5.3, "c": 5.81}, "sites": [["Ga", "1a", 0, 0, 0], ["Nb", "1d", "1/3", "2/3", 0.5], ["F", "6l", 0.0415, 0.3747, 0.3079]], "relaxed_in": "r²SCAN", "starting_structure": "a calculated one from the Alexandria database"}, "ground_state": {"method": "r²SCAN", "program": "dft", "energy_above_hull_meV_per_atom": 75, "magnetic_order": "none"}, "notes_on_the_results": {"notes": ["A vibration at Γ is imaginary, at 55i cm⁻¹, so in r²SCAN the crystal would distort, unless zero-point motion or heat holds it. The values are for the structure as it stands."]}, "run_times": {"this_property": ["r²SCAN DFPT Raman tensors and χ⁽²⁾ with their ground state (8 atoms, 3×3×3 k-mesh, 4×4×4 k-mesh for the density and further k-points of its own for the field's response): 19 s on 16 vCPUs (Intel Xeon)."]}}